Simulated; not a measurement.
{"formula": "MgFe4Rh5", "space_group": "P4/mmm", "property": "magnetic ground state among collinear orders", "method": {"name": "r²SCAN", "program": "dft", "known_error": "On metals of V to Ni other than oxides and halides in our tests, it told rightly whether a magnet has a net moment or is an antiferromagnet in 82 of 96, made strong magnets' net moments 14% too large on average, and gave moments to 13 of 22 that have no magnetic order. Its competing phases and elements may have used any of our builds. Put on one zero, their energies agreed within 0.13 meV per atom in nine of ten, but about one magnetic run in fifty ended in another state."}, "notes": ["The moments are spins alone, and a site's is that within a sphere whose radius is about 0.4 of its atom's shortest bond.", "A label such as Fe1 counts that element's sites, in the structure's order.", "Moments that are too large can reverse the polarisation's sign, as they do in iron.", "r²SCAN puts the magnetic metals Cr, Fe and Co too low in energy beside many of their compounds, so one that has been made can seem unstable, most of all where that element is among its competing phases.", "In our tests r²SCAN made most magnetic metals' net moments too large, a few by over half. A weak moment can be several times too large, and even a large one may not be real."], "caution": "Some of these results are doubtful; see the notes after them.", "structure": {"cell": {"a": 3.007, "c": 15.155}, "sites": [["Mg", "1a", 0, 0, 0], ["Fe", "2g", 0, 0, 0.202], ["Fe", "2g", 0, 0, 0.4011], ["Rh", "1d", 0.5, 0.5, 0.5], ["Rh", "2h", 0.5, 0.5, 0.1107], ["Rh", "2h", 0.5, 0.5, 0.3038]], "relaxed_in": "r²SCAN", "starting_structure": "a calculated one from the Alexandria database"}, "values": {"magnetic_order": "ferromagnetic", "kind_of_order_is_decided_in_this_method": true, "net_moment_μB_per_formula_unit": 18.08, "magnetisation_T": 1.54, "site_moments_μB": {"Mg": -0.04, "Fe1": 3.46, "Fe2": 3.46, "Rh1": 1.11, "Rh2": 0.78, "Rh3": 1.1}, "spin_polarisation_at_fermi_level_percent": -64, "list_of_orders": [{"order": "parallel spins", "energy_meV_per_magnetic_atom": 0}, {"order": "spins opposed in none of the Fe2–Fe2 pairs at 3.01 Å, none of the Fe1–Fe2 pairs at 3.02 Å and all of the Fe1–Fe1 pairs at 6.12 Å", "energy_meV_per_magnetic_atom": 40}, {"order": "spins opposed in 1/5 of the Fe2–Fe2 pairs at 3.01 Å, none of the Fe1–Fe2 pairs at 3.02 Å and none of the Fe1–Fe1 pairs at 6.12 Å", "energy_meV_per_magnetic_atom": 47}, {"order": "spins opposed in all of the Fe2–Fe2 pairs at 3.01 Å, all of the Fe1–Fe2 pairs at 3.02 Å and none of the Fe1–Fe1 pairs at 6.12 Å", "energy_meV_per_magnetic_atom": 153}]}, "ground_state": {"method": "r²SCAN", "program": "dft", "energy_above_hull_meV_per_atom": 5}, "notes_on_the_results": {"notes": ["By their coarse meshes of k-points, the list's energies can be several meV off.", "The polarisation is averaged over about 0.1 eV, and is negative since it favours the minority spin.", "This is the lowest state found from 27 collinear starts. The list's distances and energies, per Fe, are from rougher runs with fewer k-points, on the structure relaxed from parallel spins. With the two compared states relaxed and with the full k-points, the best other state lies 39 meV per Fe higher. The list leaves out further states, from +81 up.", "The ground state leaves out spin–orbit coupling, which is strong on Rh, and can change or remove the moments, and with them the order and any gap."]}}